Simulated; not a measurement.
{"formula": "ZrTi2Ni9", "space_group": "R-3m", "property": "Seebeck coefficient against doping and temperature", "of": {"carriers": "holes"}, "method": {"name": "Boltzmann equation at a constant relaxation time, on HSE06's bands with spin–orbit coupling, as our own script fitted them to its levels and r²SCAN's", "program": "The DFT code and BoltzTraP2 26.3.1", "known_error": "In our tests on five undoped semimetals at 300 K, it had the wrong sign in two, and missed the measured coefficients by 8 to 79 μV/K, while it gave another, Fe₂VAl, a false gap of about 1 eV. In later tests with the DFT code on ScAs and WSi₂, whose bands overlap by over 1 eV, it had the right signs, and missed their small coefficients by up to 7 μV/K. Our only test on a doped crystal whose bands overlap by over 0.1 eV in r²SCAN was Cu₃SbSe₄, which is really a semiconductor, and there it missed measured coefficients by up to 370 μV/K."}, "notes": ["BoltzTraP2 interpolated the bands from 778 k-points that symmetry leaves distinct, and misses further points near the edges by about 2 meV.", "Each mass is that of one parabolic band with as many holes and the same conductivity or Seebeck coefficient. Those are of the holes alone, and count the undoped crystal's own among them.", "The values without an axis are for grains of all orientations side by side.", "While one sign of carrier conducts, the coefficient depends on how the relaxation time changes with energy, and not on its length. The second set of values has scattering in proportion to the density of states, which in doped crystals missed measurements by more, nearly always falling short, and sometimes had the wrong sign. Among undoped semimetals it had the measured sign in CoSi, NbP, NbAs, TaAs and ScAs, but on r²SCAN's bands not in Fe₂VAl.", "Doping only moves the Fermi level in the static crystal's bands, which is crude at 10²¹ per cm³. Phonon drag and polarons are left out, and whether the crystal can be so doped or so heated isn't calculated."], "caution": "Some of these results are doubtful; see the notes after them.", "values": {"net_doping_per_cm3": [1e+18, 1e+19, 1e+20, 1e+21], "seebeck_coefficient_microvolt_per_K": {"300 K": [-5, -5, -5, 5], "600 K": [3, 3, 4, 18], "900 K": [16, 16, 17, 28]}, "seebeck_coefficient_with_scattering_by_density_of_states_microvolt_per_K": {"300 K": [52, 52, 54, 81], "600 K": [108, 108, 108, 90], "900 K": [113, 113, 112, 86]}, "seebeck_coefficient_by_axis_microvolt_per_K": {"a": {"300 K": [1, 1, 1, 9], "600 K": [9, 9, 10, 22], "900 K": [21, 21, 22, 32]}, "c": {"300 K": [-12, -12, -12, -1], "600 K": [-5, -5, -5, 13], "900 K": [9, 9, 10, 23]}}, "conductivity_over_relaxation_time_1e18_per_ohm_m_s": {"300 K": [120, 120, 120, 120], "600 K": [130, 130, 130, 130], "900 K": [130, 130, 130, 150]}, "conductivity_over_relaxation_time_by_axis_1e18_per_ohm_m_s": {"a": {"300 K": [100, 100, 100, 110], "600 K": [110, 110, 110, 120], "900 K": [120, 120, 120, 130]}, "c": {"300 K": [160, 160, 160, 140], "600 K": [160, 160, 160, 160], "900 K": [170, 170, 170, 180]}}, "undoped_seebeck_coefficient_microvolt_per_K": {"300 K": -5, "600 K": 3, "900 K": 16}, "undoped_seebeck_coefficient_with_scattering_by_density_of_states_microvolt_per_K": {"300 K": 52, "600 K": 108, "900 K": 113}, "undoped_seebeck_coefficient_by_axis_microvolt_per_K": {"a": {"300 K": 1, "600 K": 9, "900 K": 21}, "c": {"300 K": -12, "600 K": -6, "900 K": 9}}, "undoped_conductivity_over_relaxation_time_1e18_per_ohm_m_s": {"300 K": 120, "600 K": 130, "900 K": 130}, "undoped_conductivity_over_relaxation_time_by_axis_1e18_per_ohm_m_s": {"a": {"300 K": 100, "600 K": 110, "900 K": 120}, "c": {"300 K": 160, "600 K": 160, "900 K": 170}}, "undoped_carriers_of_each_sign_per_cm3": {"300 K": 1e+21, "600 K": 1.1e+21, "900 K": 1.2e+21}, "fermi_level_below_the_valence_band_top_eV": {"300 K": [0.63, 0.63, 0.63, 0.7], "600 K": [0.65, 0.65, 0.65, 0.73], "900 K": [0.67, 0.67, 0.68, 0.76]}, "conductivity_mass_in_electron_masses": {"300 K": [0.36, 0.36, 0.36, 0.34], "600 K": [0.35, 0.35, 0.34, 0.33], "900 K": [0.34, 0.34, 0.34, 0.33]}, "seebeck_mass_in_electron_masses": {"300 K": [0.73, 0.73, 0.75, 1.0], "600 K": [0.8, 0.8, 0.81, 0.91], "900 K": [0.79, 0.79, 0.79, 0.81]}, "highest_power_factor_over_relaxation_time_1e10_W_per_m_K2_s": {"300 K": 0.29, "600 K": 4.5, "900 K": 12}, "doping_at_that_power_factor_per_cm3": {"300 K": 1e+21, "600 K": 1e+21, "900 K": 1e+21}, "seebeck_coefficient_at_that_power_factor_microvolt_per_K": {"300 K": 5, "600 K": 18, "900 K": 28}, "overlap_of_these_bands_eV": 0.73}, "structure": {"cell": {"a": 5.125, "c": 18.794}, "sites": [["Zr", "3a", 0, 0, 0], ["Ti", "6c", 0, 0, 0.2188], ["Ni", "9e", 0.5, 0, 0], ["Ni", "18h", 0.1587, 0.8413, 0.5545]], "relaxed_in": "r²SCAN", "starting_structure": "a calculated one from the Materials Project"}, "ground_state": {"method": "r²SCAN", "program": "dft", "energy_above_hull_meV_per_atom": 21, "magnetic_order": "none"}, "notes_on_the_results": {"notes": ["The bands are r²SCAN's, corrected by a fit to HSE06's own levels at 47 k-points. Near the edges the fit misses a point that is left out of it by about 11 meV, on average.", "The bands have an overlap of 0.73 eV, against an overlap of 0.59 eV in r²SCAN with spin–orbit coupling. A narrow gap or an overlap can change much with the method, and these results with it. HSE06 was made self-consistent on a thin k-mesh, which can widen a narrow gap by about 0.05 eV.", "Within 0.3 eV of their top, the valence bands have maxima at Γ (one valley) and at a point near k = (0.01, 0.01, 0.86) (2 valleys, 0.04 eV lower). Here k is in the reciprocal axes of the conventional cell. Valleys with a barrier of under 15 meV between them count as one.", "If the real crystal has a gap, even HSE06 may leave it too narrow or closed, since the structure was relaxed without one, which can move the bonds that set it.", "The undoped crystal's own electrons and holes change the coefficient by 10 μV/K or more up to 10²¹ per cm³ at 300 K, up to 10²¹ at 600 K and up to 10²¹ at 900 K, and the second set's often at heavier doping and lower temperature too. Those values, of which some even have their sign reversed, hang on the overlap, and on giving electrons and holes the same relaxation time.", "The undoped values hang on the overlap, and the coefficient above all on the assumption that electrons and holes have the same relaxation time. At 300 K the two sets disagree even in its sign, so the bands alone don't settle it.", "The highest power factor is sought among the dopings of 10¹⁷ to 10²¹ per cm³ that give the coefficient the carriers' own sign, and leave the Fermi level within 0.5 eV of the overlap. At 300, 600 and 900 K it is still rising at one of those limits. At 300, 600 and 900 K its coefficient is under 100 μV/K in size, so the carriers' own conduction of heat would leave a poor thermoelectric."]}, "run_times": {"this_property": ["r²SCAN+SOC single point with band energies, 17 runs (12 atoms, 432 k-points): from 23 s (bands at 5 k-points) to 85 s (bands at 64 k-points) on 16 vCPUs (AMD EPYC), summing to 12 min.", "Gaussian-process model of a hybrid's correction to the bands, 4 runs: 3 to 4 s each on 4 vCPUs, summing to 13 s.", "HSE06+SOC single point with band energies, 4 runs (12 atoms, 25 k-points, light settings): from 7.8 min (bands at 9 k-points) to 10 min (bands at 12 k-points) on 16 vCPUs (AMD EPYC), summing to 36 min.", "BoltzTraP2, band interpolation and Boltzmann transport (12 atoms, 19 bands, 778 irreducible k-points): 46 s on 4 vCPUs (AMD EPYC).", "BoltzTraP2, band interpolation and search for valleys (12 atoms, 19 bands, 778 irreducible k-points): 29 s on 4 vCPUs (AMD EPYC).", "Together these used 13 vCPU-hours."]}}